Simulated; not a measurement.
{"formula": "FeAuO4", "space_group": "I4_1md", "property": "band gap", "method": {"name": "HSE06, without phonons or spin–orbit coupling, but for the values that name the coupling", "program": "dft", "known_error": "In our tests on 44 magnetic insulators of 3d metals, HSE06 missed the measured gap, mostly an edge of absorption, by 0.7 eV on average, and was usually too wide."}, "notes": ["HSE06's band edges were sought on its k-mesh, at points where the ground state's bands lie at or near their edges, and where its own levels pointed to a narrower gap. So a place that symmetry doesn't fix is usually taken from those bands, and is only rough.", "That is with the moments along c, and is only an estimate, since a magnet's band edges may be other states in the two methods.", "Coordinates of k are in the reciprocal axes of the conventional cell.", "The remaining notes are on the crystal's structure and ground state.", "r²SCAN+U can choose the wrong magnetic order, or give one to a crystal that really has none."], "values": {"band_gap_eV": 1.56, "gap_type": "indirect", "valence_top_at": "near k = (0.5, 0.5, 0.5)", "conduction_bottom_at": "near k = (0, 0, 0.88)", "least_direct_gap_eV": 1.87, "least_direct_gap_at": "near k = (0, 0, 0.93)", "band_gap_with_spin_orbit_eV": 1.63, "sizes_of_the_largest_moments_within_atomic_spheres_μB": {"Fe": 3.94}}, "structure": {"cell": {"a": 6.439, "c": 6.305}, "sites": [["Fe", "4a", 0, 0, 0], ["Au", "4a", 0, 0, 0.4829], ["O", "8b", 0, 0.1903, 0.7416], ["O", "8b", 0, 0.1949, 0.2386]], "relaxed_in": "r²SCAN+U (U = 2.5 eV on Fe)", "starting_structure": "a calculated one from the Alexandria database"}, "ground_state": {"method": "r²SCAN+U", "program": "dft", "energy_above_hull_meV_per_atom": 135, "band_gap_eV": 0.67, "band_gap_with_spin_orbit_eV": 0.74, "magnetic_order": "antiferromagnetic"}, "notes_on_the_results": {"notes": ["The gap with spin–orbit coupling is HSE06's, plus the 0.07 eV that the coupling adds to the gap in r²SCAN+U on this structure.", "The remaining notes are on the crystal's structure and ground state.", "The crystal's relaxation began in space group Fdd2 with 12 atoms in the primitive cell, and ended within 0.03 Å of the higher symmetry of space group I4_1md."]}, "run_times": {"this_property": ["HSE06 single point with band energies (12 atoms, 4×4×4 k-mesh, bands at 6 k-points, spin-polarised): 47 s on 16 vCPUs (AMD EPYC)."]}}